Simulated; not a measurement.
{"formula": "Rb2O", "space_group": "Fm-3m", "property": "infrared spectrum", "method": {"name": "r²SCAN+rVV10, from the harmonic vibrations at Γ and the Born charges, with the response to a field in r²SCAN", "program": "dft", "known_error": "In our tests of r²SCAN on 200 measured infrared and Raman lines of 41 crystals, half of the frequencies were within 1.6% and nine in ten within 7%, soft ones worst, but no intensity was compared with a measurement."}, "notes": ["By symmetry, the optical modes are T2g, seen in Raman spectra alone; and T1u, seen in infrared spectra alone.", "Only a few kinds of bond are examined in naming a mode's motion, so it may also stretch others.", "The lines are at their harmonic, transverse frequencies. Stability away from Γ wasn't calculated. Intensities are areas, averaged over directions and for a mole of the formula as it's written. A relative one has the largest as 100, and is null where symmetry forbids the line. Only the main shares of the kinetic energy are given.", "The remaining notes are on the crystal's structure and ground state.", "The gap in r²SCAN+rVV10 is typically 20 to 30% too narrow, by our tests."], "values": {"infrared_active_lines": 1, "strongest_line_cm-1": 190, "its_intensity_km_per_mol": 902, "total_intensity_km_per_mol": 902, "highest_polar_longitudinal_frequency_cm-1": 314, "lines": [{"frequency_cm-1": 113, "symmetry": "T2g", "relative_intensity": null, "raman_active": true, "kinetic_energy": "Rb 100%"}, {"frequency_cm-1": 190, "symmetry": "T1u", "relative_intensity": 100, "raman_active": false, "kinetic_energy": "O 91%", "motion": "stretches Rb–O"}]}, "structure": {"cell": {"a": 6.691}, "sites": [["Rb", "8c", 0.25, 0.25, 0.25], ["O", "4a", 0, 0, 0]], "relaxed_in": "r²SCAN+rVV10", "starting_structure": "a measured one from the Crystallography Open Database"}, "ground_state": {"method": "r²SCAN+rVV10", "program": "dft", "energy_above_hull_meV_per_atom": 0, "magnetic_order": "none"}, "notes_on_the_results": {"notes": ["The Born charges, as means over directions and each element's atoms, are 1.06 for Rb and −2.12 for O. A flat surface's strongest phonon polariton, at which the permittivity is −1, lies at 290 cm⁻¹."]}, "run_times": {"this_property": ["r²SCAN+rVV10 finite-difference Γ-point phonons with their ground state (3 atoms, 6×6×6 k-mesh): 11 s on 4 vCPUs (AMD EPYC).", "r²SCAN DFPT permittivity and Born charges with their ground state (3 atoms, 6×6×6 k-mesh, further k-points of its own for the field's response): 7 s on 4 vCPUs (AMD EPYC).", "Together these used 72 vCPU-seconds."]}}